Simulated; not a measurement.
{"formula": "CsAlMo2O8", "space_group": "P-3m1", "property": "orbital make-up of the electronic states", "method": {"name": "r²SCAN, with Löwdin's projections of the states", "program": "our DFT code", "known_error": "In our tests on 61 crystals, our DFT code and VASP agreed within 0.05 eV on a centre and 1 point on a share nine times in ten, but another choice of orbitals often changes a share by 10 to 60% of itself, and typically moves a centre by 0.1 eV, or by 0.3 for an early metal's d and 0.7 for a metal's p."}, "notes": ["Our DFT code projects the states on free atoms' orbitals, made orthogonal by Löwdin's method, and our own script averages over energy, so counts and shares are approximate.", "A shell's centre is the mean energy of the middle 80% of its filled states, over all its element's atoms, and its marks are the means around their 10% and 90% points. Its count includes its share of the bonds, so a formally empty shell has one too.", "What a shell has below the lowest energy that is counted, as in the 2s bands of N, O and F, is left out, so its count can be short.", "Energies are from the valence-band top, and states are counted down to −12 eV, or −17 for Cs 5p. A shell may have gaps between its marks, so its centre is a mean and needn't be a level. Weight in a distant band can pull a mark far out, and the centre too.", "The shares of the highest filled and the lowest empty state are means over any states that are degenerate with them. Those within 0.3 eV can differ, since a flatter band nearby can outweigh that state.", "The rest of the states lies in shells that aren't named, such as most elements' outer s, or in no orbital, as between the atoms. Most metals' empty p shells aren't projected on, so their neighbours' counts and shares take in part of that weight.", "The empty d shell of Cs isn't projected on, so the other atoms' shares take in part of that weight.", "These states are calculated without spin–orbit coupling, which would split Cs 5p.", "The remaining notes are on the crystal's structure and ground state.", "In a wide-gap oxide of Ti, V, Nb, Ta, Mo or W, the gap in r²SCAN is typically 0 to 15% below the measured edge of absorption, by our tests."], "structure": {"cell": {"a": 5.579, "c": 8.07}, "sites": [["Cs", "1a", 0, 0, 0], ["Al", "1b", 0, 0, 0.5], ["Mo", "2d", "1/3", "2/3", 0.2957], ["O", "2d", "1/3", "2/3", 0.0821], ["O", "6i", 0.1584, 0.8416, 0.3629]], "relaxed_in": "r²SCAN", "starting_structure": "a measured one from the Crystallography Open Database"}, "values": {"filled_shells": {"Cs 5p": {"electrons_per_atom": 6.0, "centre_eV": -5.55, "lower_mark_eV": -5.7, "upper_mark_eV": -4.3}, "Al 3p": {"electrons_per_atom": 0.6, "centre_eV": -4.38, "lower_mark_eV": -5.1, "upper_mark_eV": -2.0}, "Mo 4d": {"electrons_per_atom": 3.4, "centre_eV": -3.67, "lower_mark_eV": -5.1, "upper_mark_eV": -2.5}, "O 2p": {"electrons_per_atom": 4.8, "centre_eV": -2.04, "lower_mark_eV": -4.6, "upper_mark_eV": -0.4}}, "shares_within_0.3_eV_of_the_valence_band_top_percent": {"O 2p": 98, "the rest": 1}, "shares_within_0.3_eV_of_the_conduction_band_bottom_percent": {"Mo 4d": 56, "O 2p": 36, "Al 3p": 1, "the rest": 7}, "shares_of_the_highest_filled_state_percent": {"O 2p": 99, "the rest": 1}, "shares_of_the_lowest_empty_state_percent": {"Mo 4d": 57, "O 2p": 36, "the rest": 7}}, "ground_state": {"method": "r²SCAN", "program": "our DFT code", "energy_above_hull_meV_per_atom": 0, "magnetic_order": "none"}, "notes_on_the_results": {"notes": ["The highest energy at which Cs 5p holds most of the states is −5.44 eV, and the next band begins 0.45 eV above that."]}, "run_times": {"this_property": ["Our DFT code, r²SCAN single point with density of states (12 atoms, 75 k-points, 1,008-point k-mesh for the density of states): 11 s on 16 vCPUs (AMD EPYC)."]}}